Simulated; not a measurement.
{"formula": "Tl2CdSnTe4", "space_group": "I-42m", "property": "Raman spectrum", "method": {"name": "harmonic modes at Γ, from force constants by displacements in r²SCAN+rVV10, and Born charges and Raman tensors by perturbation theory in r²SCAN, with Placzek's formula for a powder's areas at 532 nm and 300 K, off resonance", "program": "The DFT code, with our own scripts for the modes, their symmetries and their areas", "known_error": "In our tests on 40 insulators, half of 110 measured Raman lines were met within 1.4%, and nine in ten within 7%; the line of largest area was the one that is measured strongest in 8 of 10 crystals (whose spectra we took from memory), and no efficiency was set against a measured one."}, "notes": ["Strongest means of largest area. Widths aren't calculated, and a narrow line may stand taller.", "Only a few kinds of bond are examined in naming a mode's motion, so it may also stretch others.", "Polar modes are given at their transverse frequencies, with only the Raman area that is scattered within about 15 cm⁻¹ of those. Their longitudinal and oblique waves scatter at other frequencies, and are left out of the lines, the total and the shares.", "The vibrations are calculated without spin–orbit coupling, which can shift them with such heavy atoms.", "Stability away from Γ wasn't calculated.", "The remaining notes are on the crystal's structure and ground state.", "Without spin–orbit coupling, a narrow gap in r²SCAN+rVV10 of a compound of Sb, Te, Hg or Tl can be too wide as well as too narrow."], "caution": "Some of these results are doubtful; see the notes after them.", "structure": {"cell": {"a": 8.507, "c": 7.221}, "sites": [["Tl", "4c", 0, 0.5, 0], ["Cd", "2a", 0, 0, 0], ["Sn", "2b", 0, 0, 0.5], ["Te", "8i", 0.1807, 0.1807, 0.2595]], "relaxed_in": "r²SCAN+rVV10", "starting_structure": "a measured one from the Crystallography Open Database"}, "values": {"lines_allowed_by_symmetry": 13, "strongest_line_cm-1": 130, "strongest_line_percent_of_area": 62, "strongest_line_efficiency_1e-9_per_cm_per_sr": 45000, "total_efficiency_1e-9_per_cm_per_sr": 73000, "lines": [{"frequency_cm-1": 25, "symmetry": "B2", "area_percent_of_strongest": null, "kinetic_energy_and_motion": "Tl 64%, Te 24%"}, {"frequency_cm-1": 27, "symmetry": "E", "area_percent_of_strongest": null, "kinetic_energy_and_motion": "Tl 92%"}, {"frequency_cm-1": 39, "symmetry": "E", "area_percent_of_strongest": null, "kinetic_energy_and_motion": "Tl 50%, Te 25%, Cd 24%"}, {"frequency_cm-1": 45, "symmetry": "E", "area_percent_of_strongest": null, "kinetic_energy_and_motion": "Te 46%, Sn 25%"}, {"frequency_cm-1": 76, "symmetry": "E", "area_percent_of_strongest": 14, "kinetic_energy_and_motion": "Te 83%"}, {"frequency_cm-1": 76, "symmetry": "B1", "area_percent_of_strongest": 15, "kinetic_energy_and_motion": "Te 100%"}, {"frequency_cm-1": 85, "symmetry": "B2", "area_percent_of_strongest": 1, "kinetic_energy_and_motion": "Te 58%, Cd 22%, Sn 19%"}, {"frequency_cm-1": 105, "symmetry": "A1", "area_percent_of_strongest": 3, "kinetic_energy_and_motion": "Te 100%"}, {"frequency_cm-1": 113, "symmetry": "E", "area_percent_of_strongest": 22, "kinetic_energy_and_motion": "Te 53%, Cd 45%; stretches Cd–Te"}, {"frequency_cm-1": 130, "symmetry": "A1", "area_percent_of_strongest": 100, "kinetic_energy_and_motion": "Te 100%"}, {"frequency_cm-1": 133, "symmetry": "B2", "area_percent_of_strongest": "<1", "kinetic_energy_and_motion": "Cd 54%, Te 34%; stretches Cd–Te"}, {"frequency_cm-1": 176, "symmetry": "E", "area_percent_of_strongest": 6, "kinetic_energy_and_motion": "Sn 55%, Te 44%; stretches Sn–Te"}, {"frequency_cm-1": 191, "symmetry": "B2", "area_percent_of_strongest": "<1", "kinetic_energy_and_motion": "Sn 52%, Te 40%; stretches Sn–Te"}], "optical_modes_by_where_symmetry_allows_them": {"Raman": "2A1 + B1", "Raman and infrared": "4B2 + 6E", "neither Raman nor infrared": "2A2"}, "mean_electronic_permittivity": 11.68}, "ground_state": {"method": "r²SCAN+rVV10", "program": "dft", "energy_above_hull_meV_per_atom": 0, "magnetic_order": "none"}, "notes_on_the_results": {"notes": ["Its lines under 50 cm⁻¹ aren't counted among the strongest, in the shares or in the efficiencies. They lie close to the laser's own line, and their areas go nearly as the inverse square of an unsure frequency. As calculated, and in percent of the strongest line above 50 cm⁻¹, those areas are under 1 at 25, under 1 at 27, 24 at 39 and 50 at 45 cm⁻¹.", "In the vibration at 130 cm⁻¹, with the largest move of an atom taken as 0.1 Å, the first-order changes of length include +0.09 Å for Sn–Te (2.78 Å long) and +0.05 Å for Cd–Te (2.87 Å long).", "With a least direct gap of only 0.72 eV in r²SCAN+rVV10, the Raman strengths are rough, and in our test a gap of 1.2 eV gave ZnO the wrong strongest line. They grow fast as a gap narrows, so any error in the gap shows in them, and a laser of 2.33 eV that is near the real gap, or above it, gives other strengths, by resonance."]}, "run_times": {"this_property": ["r²SCAN+rVV10 finite-difference Γ-point phonons with their ground state, 2 runs (8 atoms): 52 s (144 k-points) and 2.1 min (576 k-points) on 16 vCPUs (AMD EPYC).", "r²SCAN DFPT permittivity and Born charges with their ground state (8 atoms, 144 k-points, further k-points of its own for the field's response): 3.0 min on 4 vCPUs (Intel Xeon 6975P-C).", "r²SCAN DFPT Raman tensors and χ⁽²⁾ with their ground state (8 atoms, 4×4×4 k-mesh, 8×8×8 k-mesh for the density and further k-points of its own for the field's response): 7.3 min on 16 vCPUs (AMD EPYC).", "Together these used 3.0 vCPU-hours."]}}